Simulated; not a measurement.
{"formula": "MgSb4Te7", "space_group": "P-3m1", "property": "lattice thermal conductivity", "of": {"temperature_K": 300}, "method": {"name": "the phonons' Boltzmann equation with three-phonon, four-phonon and isotope scattering, and wave-like tunnelling between branches, on forces from r²SCAN+rVV10", "program": "The DFT code, phono3py 4.13 and FourPhonon 1.3, with our own scripts for the force constants", "known_error": "In our test of r²SCAN+rVV10 near 300 K on 14 crystals of layers or chains, and none of molecules, it was typically a factor of 1.4 from the measured value, and mostly too high."}, "notes": ["The crystal is taken as perfectly ordered, and any mixing of its elements on one kind of site, as in a solid solution, would usually lower the conductivity, and greatly if their masses differ widely.", "The conductivity is a mean over directions, for the perfect lattice as it is at 0 K, whether or not that survives to this temperature.", "The force constants were fitted to the forces in 90 randomly displaced supercells, with Born charges found by perturbation theory with r²SCAN.", "The strongest bonds set the cubic forces' share, which says little of a loosely held atom.", "The carriers' medians are weighted by the heat that each mode carries, and that of the free path needn't be the product of the other two. These medians follow whichever modes still carry the heat, so more scattering can raise them.", "Branches are counted from the lowest at each wavevector.", "The phonons' mesh has 675 wavevectors, and a listed mode's share of the heat is that of all its equivalent wavevectors together. The modes nearest Γ also stand for the longer waves that the mesh misses, so their shares, and those of the lowest frequencies, depend on the mesh.", "Tunnelling between branches is in the conductivity, and is left out of the shares of the heat and of the medians.", "An element's sites are numbered in the order in which the structure lists them.", "Wavevectors q are in the reciprocal axes of the conventional cell.", "The values leave out spin–orbit coupling.", "The remaining notes are on the crystal's structure and ground state.", "Without spin–orbit coupling, a narrow gap in r²SCAN+rVV10 of a compound of Sb, Te, Hg or Tl can be too wide as well as too narrow.", "With spin–orbit coupling a gap in r²SCAN+rVV10 is usually too narrow, so it needn't be nearer the real one than the gap without."], "caution": "Some of these results are doubtful; see the notes after them.", "values": {"conductivity_W_per_m_K": 1.3, "conductivity_by_axis_W_per_m_K": {"a": 1.7, "b": 1.7, "c": null}, "isotopically_pure_conductivity_W_per_m_K": 1.3, "conductivity_in_100_nm_grains_W_per_m_K": 1.1, "frequency_below_which_heat_is_carried_in_100_nm_grains_cm-1": {"50%": 43, "90%": 107}, "percent_of_heat_by_the_lowest_three_branches_in_100_nm_grains": 36, "lattice_thermal_diffusivity_mm2_per_s": 0.99, "isochoric_heat_capacity_MJ_per_m3_K": 1.27, "heat_carriers": {"median_free_path_nm": 11, "median_speed_km_per_s": 1.3, "median_lifetime_ps": 8.2, "percent_of_heat_capacity_that_carries_half_the_heat": 2.9}, "frequency_below_which_heat_is_carried_cm-1": {"50%": 36, "90%": 95}, "percent_of_heat_by_frequency_cm-1": {"0 to 20": 23, "20 to 40": 32, "40 to 60": 21, "60 to 80": 10, "80 to 100": 5, "100 to 120": 4, "120 to 140": 3, "over 140": 2}, "percent_of_heat_by_branch": {"1": 16, "2": 14, "3": 12, "4": 9, "5": 10, "6": 7, "7 to 36": 32}, "modes_that_carry_the_most_heat": [{"branch": 2, "at": "q = (1/15, 0, 0)", "equivalent_wavevectors": 6, "frequency_cm-1": 11, "speed_km_per_s": 2.0, "lifetime_ps": 45, "percent_of_heat": 3.3}, {"branch": 5, "at": "q = (0, 1/15, 1/3)", "equivalent_wavevectors": 6, "frequency_cm-1": 21, "speed_km_per_s": 2.5, "lifetime_ps": 32, "percent_of_heat": 2.9}, {"branch": 3, "at": "q = (0, 0, 1/3)", "equivalent_wavevectors": 2, "frequency_cm-1": 11, "speed_km_per_s": 2.3, "lifetime_ps": 94, "percent_of_heat": 2.5}, {"branch": 1, "at": "q = (1/15, 0, 1/3)", "equivalent_wavevectors": 6, "frequency_cm-1": 11, "speed_km_per_s": 1.2, "lifetime_ps": 100, "percent_of_heat": 2.3}, {"branch": 1, "at": "q = (1/15, 0, 0)", "equivalent_wavevectors": 6, "frequency_cm-1": 11, "speed_km_per_s": 1.9, "lifetime_ps": 33, "percent_of_heat": 2.0}, {"branch": 1, "at": "q = (0, 1/15, 1/3)", "equivalent_wavevectors": 6, "frequency_cm-1": 13, "speed_km_per_s": 1.8, "lifetime_ps": 32, "percent_of_heat": 1.6}, {"branch": 2, "at": "q = (1/15, 0, 1/3)", "equivalent_wavevectors": 6, "frequency_cm-1": 11, "speed_km_per_s": 1.4, "lifetime_ps": 55, "percent_of_heat": 1.5}, {"branch": 4, "at": "q = (1/15, 0, 0)", "equivalent_wavevectors": 6, "frequency_cm-1": 19, "speed_km_per_s": 1.8, "lifetime_ps": 24, "percent_of_heat": 1.4}], "heat_capacity_weighted_anharmonic_linewidth_percent_of_frequency": 3.5, "cubic_forces_at_classical_thermal_displacements_percent_of_harmonic": 21, "four_phonon_percent_of_heat_carrying_phonons_scattering": 8, "tunnelling_percent_of_conductivity": 15}, "structure": {"cell": {"a": 4.283, "c": 24.042}, "sites": [["Mg", "1a", 0, 0, 0], ["Sb", "2d", "1/3", "2/3", 0.1529], ["Sb", "2d", "1/3", "2/3", 0.4178], ["Te", "1b", 0, 0, 0.5], ["Te", "2c", 0, 0, 0.2222], ["Te", "2d", "1/3", "2/3", 0.6527], ["Te", "2d", "1/3", "2/3", 0.9318]], "relaxed_in": "r²SCAN+rVV10", "starting_structure": "a calculated one, made by putting other elements into a structure from the Materials Project or the Crystallography Open Database and relaxing it with the learned potential PET-OMat"}, "ground_state": {"method": "r²SCAN+rVV10", "program": "dft", "energy_above_hull_meV_per_atom": 10, "magnetic_order": "none"}, "notes_on_the_results": {"notes": ["The lowest value by direction isn't settled, since much of it is tunnelling between modes, which this method overestimates across weakly bound layers or chains. So only the highest counts as a value.", "The conductivity would be 9% higher without four-phonon scattering, and 1% lower in the relaxation-time approximation.", "Our own correction for the longest sound waves, which phono3py's mesh samples poorly, gives 7% of the conductivity.", "The grains' walls are taken to scatter every phonon. The conductivity in grains includes 0.19 W/(m K) of tunnelling, which was calculated again with the walls' scattering added to the modes' widths.", "Tunnelling isn't calculated again for the mean values without four-phonon scattering and with one isotope of each element, but is held at 0.19 W/(m K).", "By the fitted force constants, the lowest optical mode at Γ is 16 cm⁻¹, moving the atoms mostly perpendicular to c, with 53% of its kinetic energy on Te (18% on Te3 and 13% on Te4) and 45% on Sb (28% on Sb2 and 17% on Sb1); and the lowest mode of the waves that double the cell, at A, is 11 cm⁻¹, moving the atoms mostly perpendicular to c, with 55% of its kinetic energy on Te (36% on Te3 and 18% on Te1) and 45% on Sb (44% on Sb2). Under 40 cm⁻¹ the fit can be off by tens of cm⁻¹, and can hide a weak instability. A mode can be low because its atoms are heavy, so these shares needn't show which atom is held most loosely.", "A separate calculation of its harmonic spectrum, by frozen waves, found no imaginary mode at its own wavevectors."]}, "run_times": {"this_property": ["Drawing of randomly displaced supercells: 1 s on 4 vCPUs (AMD EPYC).", "r²SCAN+rVV10 single point, 92 runs: from 29 s (36 atoms, 18 k-points) to 6.8 min (60 atoms, 12 k-points) on 4 vCPUs, summing to 3.4 h.", "r²SCAN+rVV10 single point, 2 runs (60 atoms, 32 k-points): 5 s each on one H100 GPU.", "r²SCAN DFPT permittivity and Born charges with their ground state (12 atoms, 144 k-points, further k-points of its own for the field's response): 5.0 min on 4 vCPUs (Intel Xeon 6975P-C).", "phono3py and FourPhonon, phonon Boltzmann transport with three-phonon scattering and randomly sampled four-phonon processes, after a fit of force constants to given forces (12 atoms, 675 three-phonon q-points): 4.5 min on 16 vCPUs (AMD EPYC).", "Together these used 15 vCPU-hours and 10 s of an H100."]}}